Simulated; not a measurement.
{"material": "amorphous AlN", "nominal_atomic_percent": {"Al": 50.0, "N": 50.0}, "how_its_cells_were_made": "The learned potential PET-MAD-S 1.6 cooled 6 melts of about 100 atoms (starting temperature 3400 to 3800 K) at 75 to 83 K/ps, with its pressure corrected to DFT's, to 45% of their starting temperature, and then to 300 K in a few ps. VASP, in r²SCAN+rVV10 without spin, then relaxed each glass's atoms and volume at 0 K. Springs kept the hot anions from pairing. So fast a quench leaves more disorder than a real glass has, and the composition may really crystallise or unmix.", "cell": "Number 4 of 6. One cell's values scatter about the glass's.", "atoms_in_the_cell": {"Al": 50, "N": 50}, "structure": {"method": "A learned potential's quench, last relaxed in r²SCAN+rVV10 by our DFT code.", "cubic_cell_side_angstrom": 10.382, "positions_angstrom": {"Al": [[6.32, 8.95, 4.33], [3.11, 5.51, 1.03], [2.43, 6.74, 5.82], [8.62, 5.47, 5.9], [9.67, 1.9, 1.99], [3.9, 4.18, 6.89], [7.15, 6.29, 8.04], [7.1, 1.3, 3.27], [1.78, 2.32, 8.29], [1.32, 6.6, 2.61], [5.36, 3.43, 2.17], [8.4, 4.49, 2.82], [5.44, 6.42, 5.66], [9.72, 0.27, 7.38], [6.96, 1.54, 0.33], [0.06, 7.27, 8.13], [10.27, 2.35, 9.89], [0.75, 8.88, 5.92], [6.02, 3.49, 4.72], [9.01, 2.54, 5.36], [6.78, 0.63, 6.31], [5.14, 10.25, 0.84], [7.14, 8.88, 1.6], [4.19, 0.88, 3.27], [0.97, 1.2, 4.13], [2.71, 2.78, 5.13], [5.3, 4.17, 9.54], [4.64, 1.16, 8.39], [3.02, 6.51, 8.35], [1.92, 8.01, 0.15], [9.3, 7.09, 0.71], [6.68, 3.67, 7.36], [1.48, 10.07, 8.84], [7.34, 9.36, 9.19], [0.44, 4.63, 4.53], [6.28, 6.36, 3.02], [1.86, 3.44, 2.13], [8.19, 8.37, 6.46], [2.27, 0.87, 0.57], [4.14, 8.11, 2.69], [3.62, 9.9, 5.37], [9.12, 7.4, 3.65], [7.79, 4.02, 0.08], [5.35, 8.69, 7.36], [0.29, 5.1, 0.05], [0.77, 4.47, 7.36], [4.79, 7.52, 9.97], [9.15, 10.17, 4.4], [10.21, 9.41, 1.45], [3.6, 5.13, 3.83]], "N": [[6.57, 4.61, 3.1], [10.07, 0.92, 5.58], [8.66, 2.3, 0.34], [0.38, 9.08, 7.67], [8.63, 2.65, 3.39], [2.89, 1.04, 9.06], [2.78, 1.01, 4.6], [5.53, 2.15, 3.5], [2.44, 8.54, 5.56], [10.11, 0.27, 2.86], [8.78, 6.8, 7.31], [5.99, 0.38, 9.56], [4.72, 6.64, 3.87], [0.3, 1.22, 8.54], [9.51, 8.5, 5.09], [6.36, 8.02, 5.94], [4.1, 5.63, 9.82], [6.75, 5.18, 6.19], [6.83, 0.32, 1.74], [2.23, 3.35, 6.86], [7.22, 2.45, 6.09], [0.98, 2.16, 1.09], [6.09, 3.21, 0.52], [7.37, 0.05, 4.62], [1.26, 3.06, 3.89], [4.97, 3.11, 8.02], [10.24, 7.7, 2.24], [1.39, 6.23, 7.34], [1.22, 9.7, 0.29], [0.38, 6.9, 9.92], [1.88, 5.84, 4.28], [0.63, 3.86, 9.11], [4.94, 0.05, 6.81], [4.0, 6.13, 6.8], [8.46, 8.75, 0.31], [1.33, 5.07, 1.5], [4.21, 3.91, 5.09], [7.36, 7.84, 3.13], [7.96, 9.97, 7.48], [6.22, 7.81, 8.75], [5.35, 8.34, 1.17], [7.08, 4.69, 8.9], [8.83, 5.23, 1.01], [3.67, 4.18, 2.21], [4.64, 9.51, 3.83], [9.22, 5.61, 4.08], [2.78, 7.31, 1.69], [3.2, 8.16, 9.15], [9.85, 4.07, 6.1], [3.76, 0.76, 1.53]]}}, "density": {"method": "The volume that VASP's r²SCAN+rVV10 gave after the learned potential's quench.", "known_error": "It was 4% from the measured density (root mean square) in 45 oxide glasses and dense films.", "g_per_cm3": 3.04}, "thermal_conductivity": {"method": "Calculated by the harmonic theory of Allen and Feldman, in r²SCAN+rVV10 without spin, by our plane-wave PAW DFT code. That relaxed the cell's atoms again at its volume, to 0.003 eV/Å, and found its force constants by perturbation theory, at 500 eV and Γ. They were interpolated to 4×4×4 wavevectors, with the long-ranged forces of the Born charges. A mode's diffusivity sums its couplings to the others by the heat flux, and we gave that sum's delta function a Gaussian's standard deviation of 1.7 meV, which is four spacings of the lower half of the modes. The modes have Bose–Einstein statistics, and the structure is frozen at every temperature. Anharmonicity, the long free paths of sound waves, any electrons' heat and a film's interfaces are left out.", "known_error": "It usually reads low, and it failed its check on films. For about 55 bulk oxide glasses at room temperature, it gave a median 0.8 of the measured value, and 0.65 to 1.1 for eight in ten. About a quarter of those were measured as diffusivities, which we multiplied by our own heat capacities. For 19 oxide and nitride films the median was 0.8 too, but that range was 0.5 to 1.6, and it predicted the changes between one laboratory's films no better than assuming none. In–Zn and In–Ga–Zn oxides read 0.45 to 0.75, and no oxide of Hf or Zr could be checked. Other temperatures are nearly unchecked, and the cold values can be much lower still, as Si₃N₄'s was at 100 K.", "cautions": ["Some of these results are doubtful; see the notes after them."], "at_300_k_w_per_m_k": 1.65, "along_x_y_and_z_at_300_k_w_per_m_k": [1.61, 1.72, 1.63], "by_temperature_w_per_m_k": {"100 K": 0.583, "150 K": 0.977, "200 K": 1.28, "250 K": 1.5, "300 K": 1.65, "400 K": 1.85, "500 K": 1.97, "600 K": 2.03}, "notes_on_the_results": {"cautions": ["In this cell, halving or doubling the Gaussian changes the value at 100 K by 16%."]}}, "dielectric_response": {"method": "Perturbation theory in r²SCAN+rVV10 by our DFT code, on a shifted 2×2×2 mesh, with the ions' part from the harmonic modes at Γ. One soft mode can dominate that part in a cell.", "known_error": "These weren't themselves checked against measurements. In 356 oxide cells both constants were a median 2% above those of a method in VASP, whose static constant erred by about 25% against measured oxides. That one was 1.6 to 1.8 times too high for five of nine films with much La or Zr, and only 0.4 to 0.6 of the four highest measured constants, those of Nb₂O₅, SrTa₂O₆, LaLuO₃ and a bismuth borate.", "electronic_dielectric_constant": 4.36, "static_dielectric_constant": 10.6, "mean_born_charges_e": {"Al": 2.57, "N": -2.57}}, "run_times": ["r²SCAN+rVV10 relaxation, perturbation theory with a field and Allen–Feldman sums in our DFT code (100 atoms): 316 s on 16 vCPUs (AMD EPYC)."]}